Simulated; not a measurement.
{"formula": "Ag5BiSe4", "space_group": "C2/m", "property": "electric field gradients and quadrupole couplings", "method": {"name": "r²SCAN", "program": "dft", "known_error": "In our tests on 74 crystals, 83 quadrupole couplings of various elements lay typically 10% from the measured ones, and within 25% four times in five, though small ones can be far off."}, "notes": ["The gradients are for atoms at rest. Vzz is the tensor's principal value of largest size. A coupling is the size of eQVzz/h, for the isotope's tabulated quadrupole moment Q (Stone, IAEA, INDC(NDS)-0833, 2021, and for Bi arXiv:2503.19488). A site's number counts its element's sites in the structure's order. The gradients are calculated with harder PAW data than usual, which can change the gradients at elements other than Bi by about a tenth.", "Spin–orbit coupling is left out, which can move the gradients at and beside Bi. In our tests it moved some heavy elements' by next to nothing, and Bi's in Bi₂Se₃ by over half.", "The remaining notes are on the crystal's structure and ground state.", "r²SCAN puts Cu's and Ag's filled d levels too high, so such a compound's gap is typically 0.6 to 1.1 eV too narrow, and can close."], "caution": "Some of these results are doubtful; see the notes after them.", "structure": {"cell": {"a": 17.006, "b": 4.129, "c": 6.738, "beta": 103.32}, "sites": [["Ag", "2a", 0, 0, 0], ["Ag", "4i", 0.2994, 0, 0.8286], ["Ag", "4i", 0.3055, 0, 0.3998], ["Bi", "2c", 0, 0, 0.5], ["Se", "4i", 0.1494, 0, 0.8349], ["Se", "4i", 0.4367, 0, 0.7331]], "relaxed_in": "r²SCAN", "starting_structure": "a calculated one from the Alexandria database"}, "values": {"sites": {"Ag1": {"Vzz_1e21_V_per_m2": 6.88, "asymmetry": 0.43}, "Ag2": {"Vzz_1e21_V_per_m2": -9.34, "asymmetry": 0.33}, "Ag3": {"Vzz_1e21_V_per_m2": 6.14, "asymmetry": 0.23}, "Bi": {"Vzz_1e21_V_per_m2": 6.35, "asymmetry": 0.92, "Vzz_axis": "at 46° to its shortest bond (to Se)", "isotope": "209Bi", "quadrupole_coupling_size_MHz": 64.8, "highest_NQR_line_MHz": 10.0}, "Se1": {"Vzz_1e21_V_per_m2": -16.2, "asymmetry": 0.98}, "Se2": {"Vzz_1e21_V_per_m2": -7.5, "asymmetry": 0.57}}}, "ground_state": {"method": "r²SCAN", "program": "dft", "energy_above_hull_meV_per_atom": 68, "magnetic_order": "none"}, "notes_on_the_results": {"notes": ["By Löwdin's projections, Bi's p orbital along the axis of Vzz holds 0.76 electrons, and the two across it 0.78 each on average. These counts move charge from anions to cations, so they compare only between sites with like neighbours, and to about 0.03 electron. In our tests an imbalance of under 0.2 electron followed the gradient poorly.", "Where the asymmetry is near 1, Vzz's sign and axis say little.", "The remaining notes are on the crystal's structure and ground state.", "The crystal's relaxation moved far from the starting structure."]}, "run_times": {"this_property": ["r²SCAN single point with electric field gradients (10 atoms, 200 k-points, 800 eV cutoff): 68 s on 4 vCPUs (AMD EPYC).", "r²SCAN single point (10 atoms, 200 k-points): 31 s on 4 vCPUs (AMD EPYC).", "Together these used 6.6 vCPU-minutes."]}}